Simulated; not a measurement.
{"formula": "TlNi(SO4)2", "space_group": "C2/m", "property": "electric field gradients and quadrupole couplings", "method": {"name": "r²SCAN+U (U = 2.4 eV on Ni)", "program": "our DFT code", "known_error": "In our tests on 74 crystals, none a known magnet or with a U, 83 quadrupole couplings lay typically 10% from the measured ones, but small ones can be far off, and in four salts with nearly degenerate d orbitals Fe's Mössbauer splittings were mostly 1.6 to 3 times too large."}, "notes": ["The gradients are for atoms at rest. Vzz is the tensor's principal value of largest size. A coupling is the size of eQVzz/h, for the isotope's tabulated quadrupole moment Q (Stone, IAEA, INDC(NDS)-0833, 2021). A site's number counts its element's sites in the structure's order.", "Spin–orbit coupling is left out, which can move the gradients at and beside Tl. In our tests it moved some heavy elements' by next to nothing, and Bi's in Bi₂Se₃ by over half.", "The gradient at Ni is less sure than the known error says. In our repeats of gradients over 0.3 × 10²¹ V/m² that passed our other checks, our DFT code's and VASP's sizes differed by over a quarter at 17 of 48 sites of Ni and 12 of 44 of Ir, against 4% of all others.", "We haven't compared a gradient at Tl with measurement, so the known error doesn't cover it.", "The gradients are those of the magnetic state, whose order, uneven filling of the orbitals or slight distortion can give a site a gradient or an asymmetry that the structure's symmetry forbids. Where it makes a site's atoms differ, the largest is given. An NQR line leaves out the hyperfine field of that order, which would split it.", "The remaining notes are on the crystal's structure and ground state.", "r²SCAN+U can choose the wrong magnetic order, or give one to a crystal that really has none."], "caution": "Some of these results are doubtful; see the notes after them.", "values": {"sites": {"Tl": {"Vzz_1e21_V_per_m2": -7.04, "asymmetry": 0.27}, "Ni": {"Vzz_1e21_V_per_m2": -2.22, "asymmetry": 0.05, "isotope": "61Ni", "quadrupole_coupling_size_MHz": 8.69, "highest_NQR_line_MHz": 4.35}, "S": {"Vzz_1e21_V_per_m2": -1.85, "asymmetry": 0.5, "isotope": "33S", "quadrupole_coupling_size_MHz": 3.1, "highest_NQR_line_MHz": 1.61}, "O1": {"Vzz_1e21_V_per_m2": 13.5, "asymmetry": 0.23, "Vzz_axis": "towards a neighbouring S", "isotope": "17O", "quadrupole_coupling_size_MHz": 8.35, "highest_NQR_line_MHz": 2.48}, "O2": {"Vzz_1e21_V_per_m2": 11.8, "asymmetry": 0.17, "Vzz_axis": "towards a neighbouring S", "isotope": "17O", "quadrupole_coupling_size_MHz": 7.3, "highest_NQR_line_MHz": 2.18}, "O3": {"Vzz_1e21_V_per_m2": 13.6, "asymmetry": 0.68, "Vzz_axis": "towards a neighbouring S", "isotope": "17O", "quadrupole_coupling_size_MHz": 8.39, "highest_NQR_line_MHz": 2.34}}}, "structure": {"cell": {"a": 8.205, "b": 5.13, "c": 8.086, "beta": 94.13}, "sites": [["Tl", "2a", 0, 0, 0], ["Ni", "2c", 0, 0, 0.5], ["S", "4i", 0.3742, 0, 0.6873], ["O", "4i", 0.2463, 0, 0.5531], ["O", "4i", 0.3171, 0, 0.8545], ["O", "8j", 0.0198, 0.2636, 0.3259]], "relaxed_in": "r²SCAN+U (U = 2.4 eV on Ni)", "starting_structure": "a calculated one from the Alexandria database"}, "ground_state": {"method": "r²SCAN+U", "program": "our DFT code", "energy_above_hull_meV_per_atom": 86, "magnetic_order": "ferromagnetic", "kind_of_order_is_decided_in_this_method": false}, "repeats": [{"of": "a calculation of field gradients", "report": ["Electric field gradients at O, by VASP in r²SCAN+U, for the crystal at rest. Vzz is the tensor's principal value of largest size, in 10²¹ V/m², and η its asymmetry. C_Q is the size of eQVzz/h, for ¹⁷O, which has spin 5/2 and Q = −25.6 mb. Every atom is held where it was in our DFT code's calculation of the field gradients.", "O1: Vzz = +13.8 towards a neighbouring S and η = 0.23, so ¹⁷O has C_Q = 8.56 MHz and its highest NQR line at 2.54 MHz.", "O2: Vzz = +12.1 towards a neighbouring S and η = 0.18, so ¹⁷O has C_Q = 7.52 MHz and its highest NQR line at 2.24 MHz.", "O3: Vzz = +13.9 towards a neighbouring S and η = 0.67, so ¹⁷O has C_Q = 8.58 MHz and its highest NQR line at 2.40 MHz.", "Of these sites O3 counts, since its gradient is the largest, but for the NQR line, which is highest at O1.", "Vzz at other sites: Tl −5.05, Ni −2.46, S −2.26.", "Spin–orbit coupling is left out, which can move the gradients at and beside Tl.", "VASP can't search for the lowest filling of the d orbitals, so it was started from the one that our DFT code found, and kept that.", "In our tests in r²SCAN, gradients of over 10²¹ V/m² differed between the two codes by 2.5% in the median, and by 14% or more at one site in ten.", "The number of sites follows from the structure, which the repeat holds, so it isn't checked."], "run_times": {"this_calculation": ["Our DFT code, r²SCAN+U single point, 3 runs (12 atoms, spin-polarised): from 10 s (36 k-points, light settings) to 18 s (48 k-points) on 4 vCPUs (Intel Xeon), summing to 43 s.", "Our DFT code, r²SCAN+U single point, 2 runs (12 atoms, spin-polarised): 13 s (256 k-points) and 29 s (504 k-points) on 16 vCPUs (Intel Xeon).", "Our DFT code, r²SCAN+U search for the lowest filling of the orbitals, 2 runs (12 atoms, 18 k-points, spin-polarised, light settings): 17 to 29 s each on 4 vCPUs (Intel Xeon)."]}}], "notes_on_the_results": {"notes": ["By Löwdin's projections, O1's p orbital along the axis of Vzz holds 1.47 electrons, and the two across it 1.77 each on average; O2's p orbital along the axis of Vzz holds 1.45 electrons, and the two across it 1.73 each on average; O3's p orbital along the axis of Vzz holds 1.45 electrons, and the two across it 1.76 each on average. These counts move charge from anions to cations, so they compare only between sites with like neighbours, and to about 0.03 electron. In our tests such counts followed large changes of a gradient, but not always those of about 10%.", "At Tl, Ni and S, a coarser mesh of k-points may change the gradient by up to a quarter, or by 0.04 × 10²¹ V/m² where it is small.", "The remaining notes are on the crystal's structure and ground state.", "Started from a learned potential's guess instead, DFT relaxes the crystal into another form, with space group C2/m and 12.76 Å³ per atom, which is 31 meV per atom lower, and which the energy above the hull doesn't count.", "The magnetic order is undecided, since the lowest states are too close to rank with confidence.", "The electrons with a U may settle in several states, and this is the lowest that a search found in this cell.", "The crystal comes out as a metal with its U, which suits insulators: a U favours moments, and an order of charges or orbitals that would open a gap can be missed."]}, "run_times": {"this_property": ["Our DFT code, r²SCAN+U single point with electric field gradients, 2 runs (12 atoms, spin-polarised): 38 s (504 k-points) and 78 s (1,183 k-points) on 16 vCPUs (Intel Xeon).", "Our DFT code, r²SCAN+U single point (12 atoms, 576 k-points, spin-polarised): 65 s on 16 vCPUs (Intel Xeon).", "Together these used 48 vCPU-minutes."]}}